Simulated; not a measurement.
{"formula": "FeCoB2", "space_group": "Pmn2_1", "property": "orbital make-up of the electronic states", "method": {"name": "r²SCAN, with Löwdin's projections of the states", "program": "our DFT code", "known_error": "In our tests on 61 crystals, our DFT code and VASP agreed within 0.05 eV on a centre and 1 point on a share nine times in ten, but another choice of orbitals often changes a share by 10 to 60% of itself, and typically moves a centre by 0.1 eV, or by 0.3 for an early metal's d and 0.7 for a metal's p."}, "notes": ["Our DFT code projects the states on free atoms' orbitals, made orthogonal by Löwdin's method, and our own script averages over energy, so counts and shares are approximate.", "A shell's centre is the mean energy of the middle 80% of its filled states, over all its element's atoms, and its marks are the means around their 10% and 90% points. Its count includes its share of the bonds, so a formally empty shell has one too.", "Energies are from the Fermi level, and states are counted down to −12 eV, or −17 for B 2p. A shell may have gaps between its marks, so its centre is a mean and needn't be a level. Weight in a distant band can pull a mark far out, and the centre too.", "Densities of states are of both spins, and are converged to about 5%, except beside narrow peaks and in dips. Those at the Fermi level are averaged over about 0.1 eV, so beside a steep edge they take in its tail.", "The rest of the states lies in shells that aren't named, such as most elements' outer s, or in no orbital, as between the atoms. Most metals' empty p shells aren't projected on, so their neighbours' counts and shares take in part of that weight.", "The remaining notes are on the crystal's structure and ground state.", "r²SCAN puts the magnetic metals Cr, Fe and Co too low in energy beside many of their compounds, so one that has been made can seem unstable, most of all where that element is among its competing phases.", "r²SCAN can give a metal moments that are too large, or that the real one lacks, and can choose the wrong order."], "structure": {"cell": {"a": 2.967, "b": 5.339, "c": 3.953}, "sites": [["Fe", "2a", 0, 0.0652, 0], ["Co", "2a", 0, 0.5766, 0.253], ["B", "2a", 0, 0.2264, 0.4961], ["B", "2a", 0, 0.7045, 0.754]], "relaxed_in": "r²SCAN", "starting_structure": "a calculated one from the Open Quantum Materials Database"}, "values": {"filled_shells": {"Fe 3d": {"electrons_per_atom": 6.7, "centre_eV": -2.95, "lower_mark_eV": -5.8, "upper_mark_eV": -0.7}, "Co 3d": {"electrons_per_atom": 7.8, "centre_eV": -2.46, "lower_mark_eV": -5.4, "upper_mark_eV": -0.6}, "B 2p": {"electrons_per_atom": 2.7, "centre_eV": -5.76, "lower_mark_eV": -10.3, "upper_mark_eV": -2.4}}, "states_at_the_fermi_level_per_eV_per_atom": 0.45, "mean_states_per_eV_per_atom_in_ranges_from_the_fermi_level": {"−1.5 to 0 eV": 0.82, "−0.3 to 0 eV": 0.48, "0 to 0.3 eV": 0.4, "0 to 1.5 eV": 0.48}, "shares_at_the_fermi_level_percent": {"Fe 3d": 53, "Co 3d": 34, "B 2p": 11, "the rest": 3}, "states_at_the_fermi_level_per_eV_per_atom_of_its_element": {"Fe 3d": 0.96, "Co 3d": 0.61, "B 2p": 0.097}}, "ground_state": {"method": "r²SCAN", "program": "our DFT code", "energy_above_hull_meV_per_atom": 34, "magnetic_order": "ferrimagnetic"}, "notes_on_the_results": {"notes": ["Within 1.5 eV of the Fermi level the density of states, per eV and atom and averaged over about 0.1 eV, is highest (1.08) at −0.75 eV. It stays above half of that from −1.88 to −0.28 eV, which reaches beyond those 1.5 eV. Within 1.5 eV of the Fermi level it is lowest (0.37) at the upper end of that range."]}, "run_times": {"this_property": ["Our DFT code, r²SCAN single point with density of states (8 atoms, 756 k-points, 4,488-point k-mesh for the density of states, spin-polarised): 48 s on 16 vCPUs (AMD EPYC)."]}}